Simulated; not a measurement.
{"formula": "Zr2CrCo3", "space_group": "R-3m", "property": "optical response and colour of a metal", "method": {"name": "r²SCAN", "program": "dft", "known_error": "In our tests on 21 metals, its reflectance near 633 nm missed the measured one by 4 percentage points in the median, but by 19 to 28 in copper, TiN and AuAl₂, and in an earlier test by 38 in VN."}, "notes": ["The spectrum is that of independent particles, without local fields or spin–orbit coupling. The free electrons' damping isn't calculated, but taken as 0.1 eV. The transitions between bands are smeared by 0.1 eV, and their lifetimes, which would smooth peaks and dips, are left out.", "A reflectance is a flat surface's at normal incidence, and the colour is that of its mirror reflection in daylight. They and ε are means over polarisations. The film is free-standing and has that mean ε, and the sunlight is AM1.5G. The sphere is far smaller than the wavelength, and a value for a range is a mean over photon energy.", "These are the figures of the magnetic order that is given, and can change much with that order. The plasma energy and colour can be far off if the moments are false.", "The lowest plasmon is taken as the first energy at which ε₁ rises through zero with an ε₂ under 2, or under 5 if that zero is sharp. The strongest peak of energy loss can lie far higher. Over 8 eV ε₁ often grazes zero, so the plasmon can be many eV wide, and another zero could have counted. Its energy hasn't been tested against measurement.", "The remaining notes are on the crystal's structure and ground state.", "r²SCAN puts the magnetic metals Cr, Fe and Co too low in energy beside many of their compounds, so one that has been made can seem unstable, most of all where that element is among its competing phases.", "r²SCAN can give a metal moments that are too large, or that the real one lacks, and can choose the wrong order."], "structure": {"cell": {"a": 4.973, "c": 12.175}, "sites": [["Zr", "6c", 0, 0, 0.3748], ["Cr", "3a", 0, 0, 0], ["Co", "9d", 0.5, 0, 0.5]], "relaxed_in": "r²SCAN", "starting_structure": "a calculated one from the Alexandria database"}, "values": {"unscreened_plasma_energy_of_free_electrons_eV": 3.25, "least_unscreened_plasma_energy_over_polarisations_eV": 3.17, "polarisation_of_plasmon_and_onset": "none, as they are those of the mean ε", "lowest_plasmon_eV": 9.33, "interband_onset_eV": null, "reflectance_percent": {"450 nm": 60, "550 nm": 60, "633 nm": 62, "650 nm": 62}, "permittivity_at_633_nm": {"ε1": -2.1, "ε2": 31}, "interband_ε2": {"0.5 eV": 82, "0.75 eV": 58, "1 eV": 42, "1.25 eV": 37, "1.5 eV": 35, "2 eV": 30, "3 eV": 17, "5 eV": 9.2}, "plasmonic_quality_−ε1/ε2_at_633_nm": 0.07, "colour_CIELAB": {"L*": 82, "a*": 0, "b*": 0, "C*": 0}, "sunlight_absorbed_by_an_opaque_piece_percent": 38, "daylight_through_a_10_nm_film_percent": 15, "width_of_hyperbolic_range_eV": 0.0, "absorption_of_a_small_sphere_in_water_um2_per_um3": {"400 to 700 nm": 11, "700 to 1350 nm": 3.6}, "mean_interband_ε2_from_800_to_2500_nm": 48}, "ground_state": {"method": "r²SCAN", "program": "dft", "energy_above_hull_meV_per_atom": 107, "magnetic_order": "ferromagnetic"}, "notes_on_the_results": {"notes": ["The free electrons' plasma energy is 3.25 eV (3.3 across c and 3.2 along c). The mean ε₁ first rises through zero at 0.36 eV, but with an ε₂ of 113 that is too damped to count as a plasmon. The lowest zero that is sharp, or has little loss, is the plasmon at 9.33 eV.", "The mean ε₂ of the transitions between bands is already over 1 at 0.3 eV, the lowest energy that is looked at, so no onset is given. A clear window, in which it stays under 1 just above the plasmon, is looked for only where the plasmon lies under 5 eV.", "At 633 nm, by axis, ε is −3.6 + 31i across c and 1.0 + 31i along c. Depending on the polarisation, it reflects 62% across c and 60% along c, a contrast of 2 points.", "The absorption of a small sphere of it in water has no strong, clear peak between 0.5 and 5 eV, but rises to 57 μm² per μm³ by 5 eV. The sphere's plasmon needs ε₁ near −3.5 and a small ε₂.", "From 1.77 eV to 2.09 eV, ε₁ is negative for one polarisation and positive for another, and that is the widest of several such stretches. But to count as hyperbolic it has to be larger in size than ε₂ in both, and no such range is 0.05 eV wide. Within that stretch it comes nearest at 1.84 eV, where ε is −2.5 + 35i across c and 2.2 + 35i along c."]}, "run_times": {"this_property": ["r²SCAN single point with independent-particle optics (6 atoms, 1,024 k-points, 107 bands, k·p interpolation between the k-points, spin-polarised): 2.1 min on 4 vCPUs (AMD EPYC)."]}}